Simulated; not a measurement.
{"title": "Diffusion of Hf through ZrB₂, by Zr vacancies", "series": ["Guests in ZrB₂, on the Zr site", "Hf in conducting borides, oxides and phosphides, on a metal's site"], "method": "Plane-wave PAW DFT in our DFT code, in a neutral periodic cell of the ideal crystal, of fixed size, at 0 K, with no zero-point energy or spin–orbit coupling. The learned potential PET-OMat-S 1.0 proposed starting structures, and gives none of the values. r²SCAN relaxed them with quicker settings: a 2×2×2 k-mesh, a smearing of 0.2 eV, coarser grids, larger cores for a host's late metals, and plane waves that fade out around 390 eV. r²SCAN's energies are single points at those structures, on a 5×5×5 mesh (interpolated from a coarser one) with that cutoff at 390 eV and a search for lower electronic and magnetic states, and are extrapolated from a smearing of 0.1 eV to none. PBEsol, RPBE and optB86b-vdW gave single points on the coarse mesh, with spin only where r²SCAN has moments and with those structures stretched to each one's own lattice, and take r²SCAN's correction for the mesh.", "search": "The potential found 11 forms and tried 36 paths between them. r²SCAN then made 8 relaxations, screened the saddles that could matter by single points, and made 5 climbing-image elastic bands, from bent starts. No saddle's vibrations were calculated. The search allows one vacancy, within 5.8 Å of the guest, and at most one host atom on a wrong site, so it leaves out clusters of vacancies. This is diffusion through the perfect lattice, while in a real film grain boundaries are often much faster.", "definitions": "The migration barrier is the highest saddle of the lowest path found on which the guest can travel without end, over the defect's lowest form. The pair has to travel as a whole, so the vacancy must also get round the guest, or leave it and come back. A binding energy is positive where the two attract. The activation energies are the highest saddle over the lone guest on its site, with and without the cost of making the vacancy, and hold at low temperature while few guests are paired. But where a vacancy costs less than the binding energy, most guests on these sites are paired in equilibrium, so the one with equilibrium vacancies counts from the pair, and equals the migration barrier. Clusters aren't allowed for. A guest that prefers another sort of site has to pay that difference too. A removed host atom goes to a reservoir at either of two limits. Each is where the host meets that pure element (hexagonal close-packed Zr; α-rhombohedral B) or, if that comes first, where the other element's vacancies cost nothing. Each method has its own limits, which are named as in r²SCAN. These are outer bounds, which ignore antisites, the host's other compounds and any that the guest would form. A relaxation volume is by how much the defect would swell the crystal at a fixed shape (which the bulk modulus also assumes), and directions are on the conventional cell's three axes.", "known_errors": "Against measurements, the main method's activation energies with equilibrium vacancies, taken at a pure element's chemical potential or midway between the two and not at these records' narrower limits, were 51% off on average (2.25 eV, and at worst 101% too high, for Mo in MoSi₂) for 10 cases in TiC, ZrC, NbC, NiAl, MoSi₂, TiSi₂, CoSi₂ and TiN, and 9 were too high. That misses our mark for the values. The other functionals erred alike. The cell's size and the search's limits explain a part. The rest, which wasn't tested, is probably that real samples are off stoichiometry, and diffuse by clusters of defects or along boundaries. So diffusion in a real film may be many decades faster. The barrier wasn't checked apart from the other terms. In tests, a final mesh 1.6 times as dense moved 9 barriers by 0.01 eV on average (0.4% of their size, and 0.03 eV at most), and 21 vacancies' formation energies by 0.03 eV on average (1.4% of their size, and 0.13 eV at most). Cells of twice the size moved 14 barriers by 0.09 eV on average (3.0% of their size, and 0.39 eV at most), and 12 vacancies' formation energies by 0.07 eV on average (2.3% of their size, and 0.29 eV at most). VASP in our DFT code's place moved 7 barriers by 0.01 eV on average (0.3% of their size, and 0.02 eV at most), and 4 vacancies' formation energies by 0.01 eV on average (0.3% of their size, and 0.02 eV at most). The search can miss a lower path or form. Of 53 routes that a test searched again, twice as hard and with other potentials, 4 ended with a saddle or a resting form over 0.1 eV lower, and 2 with one that much higher, by up to 23% of the barrier. Binding energies are less sure in proportion. The denser mesh moved 7 of them by 0.03 eV on average (9% of their size, and 0.06 eV at most), and the larger cells moved 10 by 0.04 eV (10%, and 0.14 eV at most).", "host": {"name": "ZrB₂", "structure": "AlB₂ type", "space_group": "P6/mmm (191)", "r²SCAN lattice constants, Å": [3.168, 3.168, 3.551], "r²SCAN bulk modulus, GPa": 243, "supercell": "192 sites, at least 12.67 Å from their images", "formation energy, eV per atom": {"r²SCAN": -1.07, "PBEsol": -1.08, "RPBE": -1.0, "optB86b-vdW": -1.05}, "r²SCAN mean Bader charges, e": {"Zr": 1.65, "B": -0.83}, "r²SCAN chemical potentials, in eV from the pure elements'": {"Zr-rich": {"Zr": 0.0, "B": -1.6}, "B-rich": {"Zr": -3.2, "B": 0.0}}}, "values": {"migration barrier, eV": {"r²SCAN": 6.22, "PBEsol": 6.34, "RPBE": 6.01, "optB86b-vdW": 6.15}, "vacancy's formation energy, eV": {"against pure Zr": {"r²SCAN": 5.22, "PBEsol": 5.71, "RPBE": 5.01, "optB86b-vdW": 5.39}, "Zr-rich": {"r²SCAN": 5.22, "PBEsol": 5.71, "RPBE": 5.01, "optB86b-vdW": 5.39}, "B-rich": {"r²SCAN": 2.02, "PBEsol": 2.47, "RPBE": 2.02, "optB86b-vdW": 2.24}}, "activation energy with equilibrium vacancies, eV": {"Zr-rich": {"r²SCAN": 11.41, "PBEsol": 12.01, "RPBE": 10.98, "optB86b-vdW": 11.51}, "B-rich": {"r²SCAN": 8.22, "PBEsol": 8.77, "RPBE": 7.99, "optB86b-vdW": 8.35}}, "binding energy of the lowest pair, eV": {"r²SCAN": 0.03, "PBEsol": 0.03, "RPBE": 0.03, "optB86b-vdW": 0.03}, "activation energy at a fixed concentration of vacancies, eV": {"r²SCAN": 6.19, "PBEsol": 6.3, "RPBE": 5.97, "optB86b-vdW": 6.12}, "r²SCAN binding energy of a pair 5.49 Å apart, partly with the quicker settings, eV": 0.0, "the path's highest hop that moves the guest": {"in which": "the guest moves 3.08 Å", "its top over the lowest pair, eV": {"r²SCAN": 6.22, "PBEsol": 6.34, "RPBE": 6.01, "optB86b-vdW": 6.15}}, "directions": "That barrier is for travel within the (0 0 1) plane or any equivalent. A vacancy that goes further than 5.8 Å from the guest wasn't tried, and might open more directions at that barrier.", "migration barrier in all three dimensions (an upper bound), eV": {"r²SCAN": 8.33, "PBEsol": 8.5, "RPBE": 7.96, "optB86b-vdW": 8.3}, "agreement": "r²SCAN, PBEsol, RPBE and optB86b-vdW put the migration barrier from 6.01 to 6.34 eV, a spread of 5% of r²SCAN's value."}, "rates": {"about": "Each is log₁₀ of a rate in s⁻¹, as ν exp(−E/kT) with that functional's energy. ν is 4.2 THz, the frequency in a sine-shaped well of the limiting hop's r²SCAN height, length and mass. That leaves out the entropy and the number of equivalent hops, which can add two or more decades, and an error of 0.1 eV is 0.75 decades at 400 °C.", "one pair's passages over the highest saddle": {"100 °C": {"r²SCAN": -71.5, "PBEsol": -72.9, "RPBE": -68.5, "optB86b-vdW": -70.4}, "400 °C": {"r²SCAN": -34.0, "PBEsol": -34.8, "RPBE": -32.3, "optB86b-vdW": -33.4}, "800 °C": {"r²SCAN": -16.6, "PBEsol": -17.1, "RPBE": -15.6, "optB86b-vdW": -16.2}}}, "the lowest form, in r²SCAN": {"form": "The guest is on a site of Zr, 0.01 Å from its centre. Empty site: Zr (3.6 Å from the guest).", "guest's nearest atoms' distances, Å": {"B": [2.53, 2.53, 2.53, 2.53, 2.53, 2.53, 2.53, 2.54, 2.54, 2.54, 2.54, 2.54], "Zr": [3.16, 3.16, 3.16, 3.16, 3.16, 3.16]}, "guest's Bader charge, e": 1.72, "guest's Bader volume, Å³": 11.7, "guest's moment, μB": 0.0, "relaxation volume, Å³": -4.8, "atoms around the guest (x y z from it, Å)": "B 0.00 -1.82 1.75; B -1.58 -0.91 1.75; B 1.58 0.91 1.75; B 1.58 -0.91 1.75; B 0.00 1.82 1.75; B -1.58 0.91 1.75; B 1.56 -0.90 -1.79; B -1.56 0.90 -1.79; B 0.00 -1.80 -1.79; B 0.00 1.80 -1.79; B -1.56 -0.90 -1.79; B 1.56 0.90 -1.79; Zr 1.58 -2.74 -0.01; Zr -1.58 2.74 -0.01; Zr -1.58 -2.74 -0.01; Zr 3.16 0.00 -0.01; Zr 1.58 2.74 -0.01; Zr -3.16 0.00 -0.01"}, "the highest saddle, in r²SCAN": {"on a hop in which": "the guest moves 3.08 Å", "guest's nearest atoms' distances, Å": {"B": [2.24, 2.24, 2.24, 2.24], "Zr": [2.81, 2.82]}, "guest's Bader charge, e": 1.69, "guest's Bader volume, Å³": 13.8, "guest's moment, μB": 0.0, "relaxation volume, Å³": 1.7, "atoms around the guest (x y z from it, Å)": "B 0.00 -0.96 -2.02; B 0.00 -0.96 2.02; B 0.00 0.98 -2.01; B 0.00 0.98 2.02; Zr 0.00 -2.81 0.00; Zr 0.00 2.82 0.00; B 1.56 -1.78 -1.77; B 1.56 -1.78 1.77; B -1.56 -1.78 -1.77; B -1.56 -1.78 1.77; B -1.56 1.80 -1.77; B -1.56 1.80 1.77; B 1.56 1.80 -1.77; B 1.56 1.80 1.77"}, "path": {"about": "Energies here are r²SCAN's with the quicker settings, over form A, which is the lowest with the final ones. These hops can be repeated without end, and each round advances the guest by 1.58 Å along [1 1 0] on average.", "forms": {"A": {"energy, eV": 0.0, "form": "The guest is on a site of Zr, 0.01 Å from its centre. Empty site: Zr (3.6 Å from the guest)."}, "B": {"energy, eV": 0.02, "form": "The guest is on a site of Zr, 0.04 Å from its centre. Empty site: Zr (3.1 Å from the guest)."}, "C": {"energy, eV": 0.03, "form": "The guest is on a site of Zr, 0.01 Å from its centre. Empty site: Zr (5.5 Å from the guest)."}}, "hops": [{"from": "B", "to": "C", "in which": "an atom of Zr moves 3.08 Å", "top, eV": 6.15}, {"from": "C", "to": "B", "in which": "an atom of Zr moves 3.08 Å", "top, eV": 6.15}, {"from": "B", "to": "B", "in which": "the guest moves 3.08 Å", "top, eV": 6.22}]}, "run_times": ["r²SCAN relaxation of the perfect supercell, in our DFT code (192 atoms): 78 s on 16 vCPUs (AMD EPYC).", "r²SCAN single points at the full cutoff, on the fine mesh with a search for lower electronic states, and on the coarse mesh, in our DFT code, 2 runs (191 to 192 atoms): 706 to 953 s each on 16 vCPUs (AMD EPYC, Intel Xeon).", "single points in PBEsol, RPBE, optB86b-vdW, in our DFT code, 2 runs (191 to 192 atoms): 275 to 293 s each on 8 vCPUs (AMD EPYC, Intel Xeon).", "relaxations of a reference crystal or molecule in each functional, in our DFT code, 8 runs (2 to 36 atoms): 6 to 49 s each on 8 vCPUs (AMD EPYC).", "a search for forms and paths with the learned potential PET-OMat-S 1.0, which only proposes structures (191 atoms): 1,473 s on 8 vCPUs (AMD EPYC).", "a stretch of the search for the lowest path, which is many r²SCAN relaxations and elastic bands, in our DFT code (191 atoms): 107 s on one H100.", "r²SCAN single points at the full cutoff, on the fine mesh with a search for lower electronic states, and on the coarse mesh, in our DFT code, 7 runs (191 to 192 atoms): 30 to 34 s each on one H100.", "single points in PBEsol, RPBE, optB86b-vdW, in our DFT code, 2 runs (191 to 192 atoms): 11 to 37 s each on one H100.", "a search for single sites' forms with the learned potential PET-OMat-S 1.0, which only proposes structures, 2 runs (191 to 192 atoms): 152 to 496 s each on 4 vCPUs (AMD EPYC, Intel Xeon).", "r²SCAN relaxations of one site, in our DFT code, 2 runs (191 to 192 atoms): 77 to 126 s each on 8 vCPUs (AMD EPYC, AMD EPYC 9755)."]}